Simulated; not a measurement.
{"formula": "La2AuZn4Si3", "space_group": "P-4m2", "property": "Bader charges", "method": {"name": "r²SCAN, with Bader's analysis of the density", "program": "our DFT code", "known_error": "In our tests on over 100 crystals, our DFT code's and VASP's mean charges of an element differed by 0.01 e in the median, and by about 0.3 e at most, in perchlorates, where our DFT code's match a calculation with all the electrons."}, "notes": ["Sites are numbered by element in the order of the structure's list, and are given only where an element's atoms differ by 0.05 e or more.", "A Bader charge is not an oxidation state: in a salt it's usually smaller, and in an alloy it also counts how the atoms share the space.", "Our own script averages the atoms' charges, and gives any maximum of the density on a bond between two like atoms of a non-metal or metalloid to those atoms.", "Electrons between the atoms, as in an electride, count as an atom's unless the density has a maximum there.", "The values leave out spin–orbit coupling."], "values": {"mean_charges_e": {"La": 1.52, "Au": -1.05, "Zn": 0.04, "Si": -0.71}, "charges_of_unlike_sites_e": {"Si1": -0.39, "Si2": -0.87}, "mean_basin_volumes_Å3": {"La": 21.9, "Au": 23.5, "Zn": 14.9, "Si": 20.9}}, "structure": {"cell": {"a": 4.265, "c": 10.434}, "sites": [["La", "2g", 0, 0.5, 0.2525], ["Au", "1a", 0, 0, 0], ["Zn", "1c", 0.5, 0.5, 0.5], ["Zn", "1d", 0, 0, 0.5], ["Zn", "2g", 0, 0.5, 0.8654], ["Si", "1b", 0.5, 0.5, 0], ["Si", "2g", 0, 0.5, 0.6331]], "relaxed_in": "r²SCAN", "starting_structure": "a calculated one from the Alexandria database"}, "ground_state": {"method": "r²SCAN", "program": "our DFT code", "energy_above_hull_meV_per_atom": 49, "magnetic_order": "none"}, "run_times": {"this_property": ["Our DFT code, r²SCAN single point with Bader charges (10 atoms, 486 k-points): 1.9 min on 4 vCPUs (Intel Xeon)."]}}